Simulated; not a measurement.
{"formula": "Ba2LaFe3O9", "space_group": "P-3m1", "property": "effective masses", "method": {"name": "r²SCAN+U without spin–orbit coupling or phonons, as the bare bands' conductivity masses, averaged over each edge's carriers at 300 K", "program": "The DFT code and BoltzTraP2 26.3.1", "known_error": "We have no test on magnets, whose masses depend strongly on the functional and the U."}, "notes": ["A carrier's mass is the harmonic mean over directions.", "The distance to the next band is the least at one k-point, among the states within 0.1 eV of the edge.", "The moments are held in their order, which a real crystal may have lost at 300 K. Another order, even of nearly the same energy, can halve or double a heavy mass.", "These masses can depend strongly on the U, and with the same U two codes differed by a quarter in one of our tests. Real carriers in such a crystal may hop as small polarons, which are left out.", "The remaining notes are on the crystal's structure and ground state.", "In our tests on oxides, the gap in r²SCAN with a U missed measured ones by 0.5 eV on average, and was about as often too wide as too narrow.", "r²SCAN+U can choose the wrong magnetic order, or give one to a crystal that really has none."], "caution": "Some of these results are doubtful; see the notes after them.", "values": {"electron_mass_mₑ": 0.31, "electron_masses_by_direction_mₑ": {"in the ab plane": 0.21, "along c": 17}, "electron_density_of_states_mass_mₑ": 1.1, "effective_density_of_conduction_states_at_300_K_per_cm3": 2.9e+19, "distance_to_the_next_conduction_band_of_its_spin_eV": 1.15, "hole_mass_mₑ": 2.5, "hole_masses_by_direction_mₑ": {"in the ab plane": 2.3, "along c": 3.2}, "hole_density_of_states_mass_mₑ": 6.5, "effective_density_of_valence_states_at_300_K_per_cm3": 4.2e+20, "distance_to_the_next_valence_band_of_its_spin_eV": 0.0}, "structure": {"cell": {"a": 5.577, "c": 6.817}, "sites": [["Ba", "2d", "1/3", "2/3", 0.3364], ["La", "1a", 0, 0, 0], ["Fe", "1b", 0, 0, 0.5], ["Fe", "2d", "1/3", "2/3", 0.8317], ["O", "3e", 0.5, 0, 0], ["O", "6i", 0.1639, 0.8361, 0.681]], "relaxed_in": "r²SCAN+U (U = 2.5 eV on Fe)", "starting_structure": "a calculated one from the Materials Project"}, "ground_state": {"method": "r²SCAN+U", "program": "dft", "energy_above_hull_meV_per_atom": 19, "magnetic_order": "antiferromagnetic"}, "notes_on_the_results": {"notes": ["Two bands of one spin meet at the valence top.", "The gap of these bands, 0.16 eV, is well under HSE06's, 0.60, but HSE06 can overstate the gaps of such compounds, so either may be the nearer.", "The real crystal may be a metal, without these band edges.", "The magnetic cell is twice as large as the crystal's primitive cell. That folds the bands, so the next band can be the same one, brought from another wavevector.", "The remaining notes are on the crystal's structure and ground state.", "In its magnetic order, a distortion shifts atoms by up to 0.05 Å, which is averaged out in the structure that is given."]}, "run_times": {"this_property": ["r²SCAN+U single point with band energies, 6 runs (30 atoms, 144 k-points, spin-polarised): from 33 s (bands at 19 k-points) to 3.9 min (bands at 320 k-points) on 16 vCPUs (AMD EPYC), summing to 16 min.", "BoltzTraP2, band interpolation and Boltzmann transport (30 atoms, 18 bands, 630 irreducible k-points): 21 s on 4 vCPUs (AMD EPYC).", "Together these used 4.4 vCPU-hours."]}}